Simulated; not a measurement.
{"formula": "Ba3In2Sn9", "space_group": "Immm", "property": "orbital make-up of the electronic states", "method": {"name": "r²SCAN, with Löwdin's projections of the states", "program": "our DFT code", "known_error": "In our tests on 61 crystals, our DFT code and VASP agreed within 0.05 eV on a centre and 1 point on a share nine times in ten, but another choice of orbitals often changes a share by 10 to 60% of itself, and typically moves a centre by 0.1 eV, or by 0.3 for an early metal's d and 0.7 for a metal's p."}, "notes": ["Our DFT code projects the states on free atoms' orbitals, made orthogonal by Löwdin's method, and our own script averages over energy, so counts and shares are approximate.", "A shell's centre is the mean energy of the middle 80% of its filled states, over all its element's atoms, and its marks are the means around their 10% and 90% points. Its count includes its share of the bonds, so a formally empty shell has one too.", "Energies are from the Fermi level, and states are counted down to −17 eV. A shell may have gaps between its marks, so its centre is a mean and needn't be a level. Weight in a distant band can pull a mark far out, and the centre too.", "Densities of states are of both spins, and are converged to about 5%, except beside narrow peaks and in dips. Those at the Fermi level are averaged over about 0.1 eV, so beside a steep edge they take in its tail.", "The rest of the states lies in shells that aren't named, such as most elements' outer s, or in no orbital, as between the atoms. Most metals' empty p shells aren't projected on, so their neighbours' counts and shares take in part of that weight.", "The empty d shell of Ba is projected on for the shares, and not for the counts.", "The d shell of Ba is wide enough to take in part of the neighbours' states, so its weight at the Fermi level can be too high.", "These states are calculated without spin–orbit coupling, which would split Ba 5p, In 5p and Sn 5p.", "The remaining notes are on the crystal's structure and ground state.", "r²SCAN puts grey tin, the reference for Sn, about 0.1 eV per atom too far below white tin, the metal (against the real difference in Mehl et al., arXiv:2010.07168). So a metal's formation energy can be about 0.1 eV too high for each Sn atom, as our fit to measured intermetallics also finds, with a wide scatter. That changes its energy above the hull only where elemental Sn is a competing phase."], "values": {"filled_shells": {"Ba 5p": {"electrons_per_atom": 6.0, "centre_eV": -14.42, "lower_mark_eV": -14.6, "upper_mark_eV": -14.2}, "In 5s": {"electrons_per_atom": 1.5, "centre_eV": -4.82, "lower_mark_eV": -8.8, "upper_mark_eV": -1.1}, "In 5p": {"electrons_per_atom": 1.9, "centre_eV": -3.6, "lower_mark_eV": -9.0, "upper_mark_eV": -0.6}, "Sn 5s": {"electrons_per_atom": 1.6, "centre_eV": -7.01, "lower_mark_eV": -9.6, "upper_mark_eV": -2.1}, "Sn 5p": {"electrons_per_atom": 2.7, "centre_eV": -2.88, "lower_mark_eV": -7.4, "upper_mark_eV": -0.7}}, "states_at_the_fermi_level_per_eV_per_atom": 0.37, "mean_states_per_eV_per_atom_in_ranges_from_the_fermi_level": {"−1.5 to 0 eV": 0.45, "−0.3 to 0 eV": 0.41, "0 to 0.3 eV": 0.4, "0 to 1.5 eV": 0.59}, "shares_at_the_fermi_level_percent": {"Sn 5p": 51, "Ba 5d": 17, "Sn 5s": 13, "In 5p": 9, "In 5s": 4, "the rest": 6}, "states_at_the_fermi_level_per_eV_per_atom_of_its_element": {"Ba 5d": 0.3, "In 5s": 0.12, "In 5p": 0.22, "Sn 5s": 0.075, "Sn 5p": 0.3}}, "structure": {"cell": {"a": 5.27, "b": 11.645, "c": 14.571}, "sites": [["Ba", "2a", 0, 0, 0], ["Ba", "4i", 0, 0, 0.3071], ["In", "4h", 0, 0.1857, 0.5], ["Sn", "2d", 0.5, 0, 0.5], ["Sn", "8l", 0, 0.2755, 0.15], ["Sn", "8l", 0, 0.3603, 0.3473]], "relaxed_in": "r²SCAN", "starting_structure": "a calculated one from the Alexandria database"}, "ground_state": {"method": "r²SCAN", "program": "our DFT code", "energy_above_hull_meV_per_atom": 95, "magnetic_order": "none"}, "notes_on_the_results": {"notes": ["Within 1.5 eV of the Fermi level the density of states, per eV and atom and averaged over about 0.1 eV, is highest (0.74) at +1.40 eV. Within 1.5 eV of the Fermi level it is lowest (0.37) at the Fermi level."]}, "run_times": {"this_property": ["Our DFT code, r²SCAN single point with density of states, 2 runs (14 atoms, 8×8×8 k-mesh, 14×14×14 k-mesh for the density of states): 1.8 to 5.8 min each on 16 vCPUs.", "Of these, the runs added for the analysis of the shells (methods run: r²SCAN) used 29 vCPU-minutes.", "Of these, the runs added for the analysis of the Fermi level (methods run: r²SCAN) used 94 vCPU-minutes.", "A calculation may also rest on runs that weren't added for it."]}}